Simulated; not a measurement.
{"formula": "HfZrO4", "space_group": "Cmmm", "property": "point defect", "of": {"defect": "Zr on Hf's site"}, "method": {"name": "DD-RSH-CAM supercell at one k-point, with the atoms relaxed from where r²SCAN left them after a search in PBEsol, and corrected for its size, with r²SCAN's changes of energy in a larger supercell of 144 atoms", "program": "VASP 6.6.1, with our DFT code for the band gap and the permittivities, and pydefect 0.10.1 for the correction", "known_error": "This sort of defect wasn't checked systematically, but donors' levels deeper than 0.1 eV were 0.4 eV from measured ones on average, and anion vacancies' 0.2 eV; those tests had no larger supercell and no relaxation in the hybrid."}, "notes": ["Charges from +2 to −2 were calculated, in a supercell of 72 atoms whose images lie 9.7 Å apart. There, at one mean-value k-point, away from Γ, VASP relaxed 17 defect structures with PBEsol, and then, with r²SCAN, the best at each charge that the defect held. A relaxation stops, often at its first step in the second functional, once it is predicted to gain under 4 meV more in the first or 8 meV in the second, and that gain is counted. One that runs out of steps may have up to 50 meV left. The size correction (after Kumagai and Oba) uses a static permittivity of 27 to 32 by axis.", "Where Zr has a partly filled d or f shell, its levels are less sure, since its starting structures and spins are r²SCAN's, and a hybrid too can misplace such a shell.", "An electron that might trap itself beside it wasn't sought. This Zr has no valence electron left to give once the defect's charge is 0, so at +2 the further holes are on the host's atoms, some of which may have formed a new bond. Only the nearest neighbours are listed, so longer bonds may be left out.", "The remaining notes are on the crystal's structure and ground state.", "The gap in r²SCAN is typically 20 to 30% too narrow, by our tests."], "caution": "Some of these results are doubtful; see the notes after them.", "structure": {"cell": {"a": 6.856, "b": 6.871, "c": 3.238}, "sites": [["Hf", "2a", 0, 0, 0], ["Zr", "2c", 0.5, 0, 0.5], ["O", "4g", 0.3043, 0, 0], ["O", "4j", 0, 0.1935, 0.5]], "relaxed_in": "r²SCAN", "starting_structure": "a calculated one from the Materials Project"}, "values": {"host_band_gap_eV": 6.45, "stable_charges": null, "transition_levels": [{"charges": "+2/+1", "above_valence_band_eV": null, "below_conduction_band_eV": null}, {"charges": "+1/0", "above_valence_band_eV": null, "below_conduction_band_eV": null}]}, "ground_state": {"method": "r²SCAN", "program": "our DFT code", "energy_above_hull_meV_per_atom": 52, "magnetic_order": "none"}, "notes_on_the_results": {"notes": ["VASP then relaxed the perfect cell and four of the defect's structures in DD-RSH-CAM, on the same lattice. The perfect cell's atoms moved by up to 0.01 Å, which gained 0.03 eV, and the defect's structures were given the same moves beforehand. The valence-band top is the perfect cell's highest level, moved by r²SCAN's step from its k-point to the true top, and the gap of 6.4 eV is DD-RSH-CAM's by our DFT code. These values leave out spin–orbit coupling, which hardly changes the ground state's gap. DD-RSH-CAM's share of exact exchange falls from 100% at short range to 22% at long range, which is the inverse of the crystal's electronic permittivity, and is half way between at 0.3 Å. Where a band edge is made of d levels whose shell isn't full, DD-RSH-CAM's gap can be far too wide: by 1 to 3 eV in the monoxides from MnO to NiO (Liu et al., 2020, J. Phys.: Condens. Matter 32, 015502). In our tests it is 0.7 eV too wide in TiO₂, whose shell is empty, and in LiCoO₂, whose cobalt has no moment, it is 6.5 eV where HSE06 gives 4.2.", "The study in r²SCAN has these doubts. A hole traps itself beside it by 0.34 eV, and in the perfect crystal by 0.34 eV, so the defect hardly binds it, and the energy and levels at a charge of +1 aren't counted. The hybrid started only from its structures, so a level beside a charge of +1 isn't settled here either.", "A charge of −2 isn't counted, since its last carriers may belong to the host, and stay near the defect only in so small a cell. But it may be a real state of the defect.", "With r²SCAN, VASP also relaxed the states that are stable or nearly so in a larger supercell, of 144 atoms whose images lie 13.7 Å apart, and corrected them likewise. That changed their energies by −0.01 eV at +1 and 0.00 eV at 0. DD-RSH-CAM wasn't run in that cell, and its energies at those charges are given the same changes.", "As the Fermi level rises through the gap, the defect's charge seems to go from +2 to +1, then 0, then −2. (+2/+1) isn't settled, and came out 0.69 eV above the valence-band top and 5.76 eV below the conduction-band bottom. (+1/0) isn't settled, and came out 1.15 eV above the valence-band top and 5.30 eV below the conduction-band bottom. (0/−2) isn't settled: at a charge of −1, its hole might trap itself in so polar a crystal, and no distortion that would trap it was calculated. Whatever that state's energy, the charges 0 and −2 cross 6.09 eV above the valence-band top and 0.36 eV below the conduction-band bottom. The charge of 0 may not be stable at all, since the state at a charge of −1 may lie lower.", "Counting from the valence-band top, the study from r²SCAN's energies, in HSE06's gap of 5.3 eV, has (+1/0) at 0.34 eV. That puts (+1/0) 4.95 eV below HSE06's conduction-band bottom. That study's energy at a charge of +1 isn't plain r²SCAN's, whose self-interaction tends to spread a carrier. The trapped hole's energy is taken from its orbital, as calculated in the same structure without that carrier. Not all of that study's levels are settled.", "At a charge of 0, it has 6 O at 2.11 Å, where Hf had 6 O at 2.09 Å. At a charge of +1, with one unpaired electron and 81% of the atoms' spin on one O, it has 6 O at 2.00 to 2.29 Å, where Hf had 6 O at 2.09 Å. At a charge of −2, it has 6 O at 2.01 to 2.24 Å, where Hf had 6 O at 2.09 Å. At a charge of +2, it has 6 O at 1.98 to 2.22 Å, where Hf had 6 O at 2.09 Å, and lies 0.4 Å off the site, and one O atom has moved 1.1 Å off its site.", "The defect's own relaxation in DD-RSH-CAM gained 0.07 eV at +2, 0.04 eV at +1, 0.00 eV at 0 and 0.51 eV at −2. With self-interaction taken out, the study in r²SCAN traps a hole 0.34 eV from the valence-band top, at a charge of +1. Methods can differ by half an eV or more on such a carrier, even on one structure.", "The following capture's numbers are only for information, and aren't settled, since its level isn't. At a charge of +1 the defect can capture an electron from the conduction-band bottom, which frees 5.30 eV. The atoms then move, by 3.7 amu^½ Å in mass-weighted distance, and give 1.60 eV to phonons, so the emission peaks at 3.69 eV. Of that relaxation, 0.36 eV is the correction for the cell's size, mostly for the ions' polarisation beyond it. The motion and its forces are only those within the cell. By the forces that set off that motion, the phonons' mean energy is 50 meV, and so the Huang–Rhys factor is 32. That makes the band 0.67 eV wide at half its height in the cold, and 0.77 eV at 300 K. The two states' parabolas cross 2.1 eV up, which is the classical barrier to capture without light. Any error in DD-RSH-CAM's gap passes into these energies.", "The remaining notes are on the crystal's structure and ground state.", "Another structure of this formula, one from the Materials Project in space group I4_1md, lies 15 meV per atom below the crystal."]}, "run_times": {"this_property": ["Our DFT code, r²SCAN DFPT permittivity and Born charges with their ground state (6 atoms, 128 k-points, 128-point k-mesh for the density and further k-points of its own for the field's response): 17 s on 4 vCPUs (AMD EPYC).", "Our DFT code, RPA@r²SCAN dielectric matrix at one q-point with its ground state (6 atoms, 8 k-points, 685 empty bands, 150 eV screening cutoff): 9 s on 4 vCPUs (AMD EPYC).", "Our DFT code, DD-RSH-CAM single point (6 atoms, 64 k-points): 13 s on 16 vCPUs (AMD EPYC).", "Our DFT code, r²SCAN single point (6 atoms, 128 k-points): 6 s on 4 vCPUs (AMD EPYC).", "Our DFT code, HSE06 single point (6 atoms, 64 k-points): 6 s on 16 vCPUs (AMD EPYC).", "Our DFT code, r²SCAN single point with band energies (6 atoms, 216 k-points, bands at 4 k-points): 4 s on 4 vCPUs (AMD EPYC).", "Our DFT code, r²SCAN DFPT Γ-point phonons, permittivity and Born charges with their ground state (6 atoms, 128 k-points, 128-point k-mesh for the density and further k-points of its own for the field's response): 28 s on 4 vCPUs (AMD EPYC).", "pydefect, finite-size charge corrections, 26 runs: 2 to 4 s each on 4 vCPUs, summing to 62 s.", "Its runs, timed or not, include those on the perfect crystal, and the semilocal search for the defect's structures."]}}